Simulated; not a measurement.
{"formula": "C12H10Ho2O16", "space_group": "P-1", "property": "point defect", "of": {"defect": "C vacancy", "site": ["C", "2i", 0.3619, 0.5112, 0.0981]}, "method": {"name": "r²SCAN+rVV10 supercell at one k-point, searched from several starting structures in PBEsol, corrected for its size, and set against HSE06's band edges", "program": "VASP 6.6.1, with our DFT code for the band edges and the permittivity, and pydefect 0.10.1 for the correction"}, "notes": ["Only the nearest neighbours are listed, so longer bonds may be left out.", "The remaining notes are on the crystal's structure and ground state.", "Ho is calculated as trivalent, with its 4f electrons held in the core, so their moment and levels are left out. Its PAW file is pslibrary's, regenerated with an added f projector that was set by agreement with VASP.", "The gap in r²SCAN+rVV10 is usually too narrow, but the 4f levels that are left out, above all Pr's and Tb's, can really lie inside a wide gap, and make the real one narrower still."], "caution": "Some of these results are doubtful; see the notes after them.", "values": {"stable_charges": null, "transition_levels": null, "formation_energy_with_fermi_level_at_valence_band_top_eV": null, "formation_energy_with_fermi_level_in_mid_gap_eV": null}, "structure": {"cell": {"a": 6.009, "b": 8.525, "c": 8.834, "alpha": 110.58, "beta": 111.28, "gamma": 90.95}, "sites": [["Ho", "2i", 0.193, 0.148, 0.3145], ["H", "2i", -0.0153, 0.8385, 0.3999], ["H", "2i", 0.173, 0.7753, 0.5362], ["H", "2i", 0.2834, 0.8647, 0.9704], ["H", "2i", 0.2483, 0.5192, 0.1713], ["H", "2i", 0.3116, 0.7771, 0.7879], ["C", "2i", 0.1805, 0.2054, 0.9366], ["C", "2i", 0.3516, 0.3553, 0.9701], ["C", "2i", 0.3619, 0.5112, 0.0981], ["C", "2i", 0.3876, 0.5358, 0.5102], ["C", "2i", 0.4921, 0.3432, 0.8712], ["C", "2i", 0.4935, 0.8225, 0.2604], ["O", "2i", 0.0225, 0.8223, 0.5105], ["O", "2i", 0.0407, 0.1197, 0.7788], ["O", "2i", 0.1803, 0.1727, 0.0638], ["O", "2i", 0.1981, 0.818, 0.8421], ["O", "2i", 0.191, 0.4382, 0.4283], ["O", "2i", 0.4144, 0.9367, 0.204], ["O", "2i", 0.4532, 0.1667, 0.5855], ["O", "2i", 0.4253, 0.6913, 0.6089]], "relaxed_in": "r²SCAN+rVV10", "starting_structure": "a measured one from the Crystallography Open Database"}, "ground_state": {"method": "r²SCAN+rVV10", "program": "our DFT code", "energy_above_hull_meV_per_atom": 83, "magnetic_order_without_4f_moments": "none"}, "notes_on_the_results": {"notes": ["Charges from +2 to −2 were calculated, in a supercell of 120 atoms whose images lie 9.9 Å apart. There, at one mean-value k-point, away from Γ, VASP relaxed 13 defect structures with PBEsol, and then, with r²SCAN+rVV10, the best at each charge that the defect held. A relaxation stops, often at its first step in the second functional, once it is predicted to gain under 4 meV more in the first or 8 meV in the second, and that gain is counted. One that runs out of steps may have up to 50 meV left. The size correction (after Kumagai and Oba) uses a static permittivity of 4.2 to 6.7 by axis. Of three sites it is on the one that is lowest at a charge of 0, by 0.87 and 1.28 eV in PBEsol. Its other charges were started only there, and on another site its levels may differ. Of the six sites that C has, only three were calculated.", "The band edges are HSE06's, by our DFT code, 4.7 eV apart. Aligned by the mean electrostatic potential, HSE06's valence-band top lies 0.67 eV below r²SCAN+rVV10's, and its conduction-band bottom 0.42 eV above r²SCAN+rVV10's, whose gap is 3.61 eV with the supercell's settings. The 4f electrons of Ho are held in the core, so any band edge, level or trapping that they would bring is left out. Unless it is said below, a deep level stays put while those edges move, so its depth changes by that edge's shift.", "The defect's levels aren't settled, since at a charge of +2 and −2 a run didn't finish or didn't settle.", "The study goes on without counting those runs of the defect, so none of the numbers below is settled. As the Fermi level rises through the gap, the defect's charge goes from +1 to 0, then −1. (+1/0) lies 0.65 eV above the valence-band top and 4.06 eV below the conduction-band bottom. (0/−1) lies 4.21 eV above the valence-band top and 0.49 eV below the conduction-band bottom.", "At a charge of 0, one H atom nearby moves 2.5 Å, into the empty site, and then has 1 C at 1.11 Å, and 3 atoms have between them formed 1 C–H bond of 1.11 Å and 1 C–C bond of 1.56 Å. At a charge of −1, with one unpaired electron and 42% of the atoms' spin on two C, one H atom nearby moves 2.6 Å, into the empty site, and then has 1 C at 1.11 Å, and 3 atoms have between them formed 1 C–H bond of 1.11 Å and 1 C–C bond of 1.57 Å. At a charge of +1, with one unpaired electron and 52% of the atoms' spin on two C, one H atom nearby moves 2.6 Å, into the empty site, and then has 1 C at 1.12 Å, and 3 atoms have between them formed 1 C–H bond of 1.12 Å and 1 C–C bond of 1.54 Å.", "Formation energy, not settled: 1.95 eV with the Fermi level in mid-gap (1.30 eV at the valence-band top and 1.46 eV at the conduction-band bottom), with a chemical potential, counted from the element at 0 K, of 0.00 eV for C, in equilibrium with elemental C, solid CO₂ from the Materials Project and solid H₂O from the Materials Project. By these energies the crystal can't form from H₂ and O₂ at 1000 K and 1 bar (−0.71 eV for H and −1.10 eV for O), so, of the growths that its competing phases allow, the one that needs the least of those gases is taken, whether or not it is the best. These energies put the crystal 83 meV per atom above its competing phases of other formulas, so it is taken as level with them, which narrows the chemical potentials' range or fixes them.", "At a charge of +1 the defect can capture an electron from the conduction-band bottom, which frees 4.06 eV. Its luminescence isn't settled, since its levels aren't, so these numbers are only for information. The atoms then move, by 2.2 amu^½ Å in mass-weighted distance, and give 0.66 eV to phonons, so the emission peaks at 3.40 eV. Of that relaxation, 0.30 eV is the correction for the cell's size, mostly for the ions' polarisation beyond it. The motion and its forces are only those within the cell. By the forces that set off that motion, the phonons' mean energy is 126 meV, and so the Huang–Rhys factor is 5.3. That makes the band 0.68 eV wide at half its height in the cold, and 0.68 eV at 300 K. The two states' parabolas cross 4.4 eV up, which is the classical barrier to capture without light. Any error in HSE06's gap passes into these energies.", "At a charge of +2 and −2 at least one starting structure didn't settle, or rearranged the whole cell, and is left out."], "on_the_method": {"known_error": "This sort of defect wasn't checked systematically, but donors' levels deeper than 0.1 eV were 0.4 eV from measured ones on average, and anion vacancies' 0.6 eV; formation energies were 0.5 eV off for Schottky and Frenkel pairs, nearly all in halides, and a like calculation of neutral oxygen vacancies was 0.8 eV off."}}, "run_times": {"this_property": ["Our DFT code, r²SCAN single point, 2 runs (40 atoms): 5 s (36 k-points) and 14 s (120 k-points) on 16 vCPUs (AMD EPYC).", "Our DFT code, r²SCAN single point with band energies, 3 runs (40 atoms): from 9 s (36 k-points, bands at 37 k-points) to 13 s (60 k-points, bands at 4 k-points) on 16 vCPUs, summing to 34 s.", "Our DFT code, HSE06 single point with band energies (40 atoms, 18 k-points, bands at 3 k-points): 2.4 min on 16 vCPUs (Intel Xeon).", "Our DFT code, r²SCAN DFPT Γ-point phonons, permittivity and Born charges with their ground state (40 atoms, 36 k-points): 29 min on 16 vCPUs (AMD EPYC).", "pydefect, finite-size charge corrections, 12 runs: 2 to 3 s each on 4 vCPUs (AMD EPYC), summing to 31 s.", "Its runs, timed or not, include those on the perfect crystal, and any on an element, but not those behind its hull of competing phases."]}}